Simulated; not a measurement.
{"property": "structure and energy of a dislocation's core", "host": "Mo", "host_structure": "bcc", "dislocation": "⟨100⟩ edge dislocation", "burgers_vector": "⟨100⟩, 3.13 Å long", "line": "⟨011⟩", "glide_plane": "{011}", "series": "The ⟨100⟩ edge dislocation by host and by form, and the dislocations of Mo.", "cell": "A periodic cell of 294 atoms, 4.4 Å long along the line, has two straight dislocations of opposite sign. Each lies 20 Å from the nearest other, and the cell was strained to cancel its mean normal stresses across the line, which leaves shear stresses of up to 0.4 GPa.", "method": "Plane-wave PAW DFT, at 0 K, with no vibrations or spin–orbit coupling. Every run has a cutoff of 330 eV (the middle of its fade, and below the program's default for many elements) and Gaussian smearing of 0.25 eV. PBEsol relaxed the structures, at its own lattice. The values in r²SCAN and RPBE are single points on those, scaled to each one's own volume. Each supercell's energy follows the DFT code's search for lower electronic states, magnetic ones included. Forces are under 0.005 eV/Å on a 1×1×4 k-mesh that is shifted by a quarter step. The final energies are on nine shifted meshes, of 1×1×10 in PBEsol, r²SCAN and RPBE. Their mean stands for one with 3×3 points across the line, and twice as many along it as each has.", "search": "Classical potentials, fitted to other crystals of this sort or to this one, relaxed 120 starts from elasticity, some after heating. DFT relaxed 2 of their lowest results. Only neutral cells of this period were tried.", "definition": "Energies are for each Å of one dislocation, as the mean of the two. The excess is over the same atoms in the perfect crystal, and depends on this cell. The core's energy is that less the array's anisotropic elastic energy, such that a lone dipole of width d along x has 2 E_core + 2 K ln(d/b). So it depends on the choice of b as the core's radius. The excess volume is the cell's over the crystal's for the same atoms, at the crystal's length along the line. It includes the change that would cancel the final meshes' mean normal stresses across the line, by linear elasticity.", "known_errors": "Three cores were compared with electron micrographs, within a check that failed on semiconductors. r²SCAN makes Al's Lomer core compact, as seen. In PBEsol, Ti's prismatic edge is 7% too narrow, and the partials of Al's 60° dislocation are 24% too far apart (18–36% by other fits, with 30% allowed). Energies, bond lengths and all other cores, including every bcc one, are unchecked. In 24 cores of bcc metals, a cell with about a third fewer atoms changed the core's energy by 0.02 eV/Å (4%) on average. Those tests of size had coarser k-meshes. The structure and its widths are from the relaxation's coarse mesh. In 58 tests of r²SCAN, PBEsol and RPBE on small cells, these settings gave forces within 0.5% of those at 600 eV with the default cores.", "excess_energy_eV_per_ang": {"PBEsol": 2.539, "r²SCAN": 2.602, "RPBE": 2.353}, "agreement": "They span 0.249 eV/Å, or 10% of their mean size.", "in_PBEsol": {"core_energy_eV_per_ang": 0.693, "elastic_energy_eV_per_ang": 1.846, "prefactor_K_eV_per_ang": 0.898, "excess_volume_ang3_per_ang": 4.1, "crystal": {"lattice_ang": {"a": 3.13}, "stiffness_GPa": {"C11": 494, "C12": 172, "C44": 106}}}, "structure_in_PBEsol": {"about": "z is along the line, and y normal to {011}. The atoms nearest to a core are given as element, x, y and z in Å from its middle, and Löwdin charge in e (less the cell's mean).", "cell_ang": [[33.14, 0.0, 0.0], [0.08, 30.97, 2.21], [0.0, 0.0, 4.43]], "one of the two cores": {"atoms_unlike_the_crystal's_by_common_neighbour_analysis_in_4.43_ang_of_line": {"other": 12}, "least_and_greatest_Voronoi_volume_percent_over_the_crystal's": [-6.2, 23.7], "atoms": ["Mo -0.61 -1.19 4.43 -0.06", "Mo 0.76 -1.41 2.21 -0.07", "Mo 1.44 1.02 2.21 0.00", "Mo -1.43 1.27 4.42 -0.03", "Mo -2.00 -1.03 2.21 -0.02", "Mo 2.14 -1.23 4.43 -0.03", "Mo -0.60 3.00 2.21 0.00", "Mo 1.00 3.10 0.00 0.01", "Mo 3.10 1.12 0.00 0.00", "Mo -3.08 1.28 2.21 -0.01", "Mo -0.70 -3.49 2.21 0.00", "Mo -3.48 -0.95 4.43 0.00", "Mo 0.80 -3.54 4.43 0.01", "Mo 3.60 -1.11 2.21 0.00", "Mo -2.16 -3.35 0.00 0.00", "Mo 2.30 -3.50 2.21 0.00", "Mo 2.71 3.23 2.21 0.01", "Mo -2.83 3.37 4.43 -0.01", "Mo 4.71 1.21 2.21 0.00", "Mo -3.64 -3.23 2.21 0.00", "Mo -4.69 1.34 4.43 0.00", "Mo -4.97 -0.87 2.21 0.01", "Mo 3.77 -3.39 0.00 -0.01"]}}, "run_times": ["PBEsol relaxations of a clean dipole's atoms and cell, in the DFT code, 2 runs (294 atoms): 101 to 113 s each on one H200.", "PBEsol single point of a clean dipole, with a search for lower electronic states, in the DFT code, 9 runs (294 atoms): 116 to 145 s each on one H100.", "r²SCAN single point of a clean dipole, with a search for lower electronic states, in the DFT code, 9 runs (294 atoms): 206 to 231 s each on one H100.", "RPBE single point of a clean dipole, with a search for lower electronic states, in the DFT code, 9 runs (294 atoms): 119 to 139 s each on one H100."]}